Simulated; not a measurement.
{"property": "capture of carriers at a defect's level", "host": "α-Al₂O₃", "formula": "Al2O3", "space_group": "R-3c", "defect": "As on a site of O", "symbol": "As_O", "level": "(+4/+3)", "series": ["Capture at the levels of As_O in α-Al₂O₃", "Capture at the (+4/+3) level of As_O in α-Al₂O₃, alone and with a neighbouring defect", "Capture at the (+4/+3) level of defects on a site of O in α-Al₂O₃", "Capture at the (+4/+3) level of As on an anion's site, in several hosts"], "method": "Every value is calculated by DFT, and not measured, in our plane-wave PAW DFT code. Each is under its method's name: the screened hybrid HSE06; DD-r²SCAN, which is r²SCAN with a share of 1/ε∞ = 0.322 of unscreened exact exchange; the middle-range hybrid HISS; or plain r²SCAN, whose gap is too narrow. The cell has 190 sites, on r²SCAN's lattice, with one mean-value k-point and smooth cutoffs centred on 510 eV (HSE06 and HISS) and 540 eV (DD-r²SCAN and r²SCAN). Each charge's start came from a search of many sites, shapes and spins in r²SCAN and HSE06. HSE06 relaxed those starts. To find two states that a downhill path joins, one charge's structure is then given the other charge and relaxed. Each method relaxed both states at those spins, and followed each along the line through the minima, with closed shells kept unpolarised. Lower electronic states were searched for at both minima's structures, and not at the other points. The points take a looser SCF tolerance than the default, which moved a test's energy by under 0.2 meV. Where the carrier leaves its orbital on the defect, the difference of the two curves is extended as a straight line. Levels have Kumagai and Oba's correction (Phys. Rev. B 89, 195205), and count from that method's own band edges. The ions beyond the cell are added, as a second vibration that a point charge displaces, to the relaxation energies, Huang–Rhys factors, light, barriers and cross-sections. Cross-sections follow Alkauskas, Yan and Van de Walle (Phys. Rev. B 90, 075202), on each method's anharmonic curves. All take HSE06's electron–phonon coupling with the bands within 26 meV of the edge, uncorrected for the cell's charge, and a point charge's Sommerfeld factor at HSE06's harmonic mean mass. That analysis is by our own code. There is no spin–orbit coupling, dispersion term, vibrational entropy or narrowing of the gap by vibrations.", "lab_check": {"result": "This kind missed most of the marks that were set before it was compared with measurements. Only its levels passed. The figures are HSE06's, mostly for Si, Ge and GaN, and no gate oxide or silicon nitride was checked.", "levels": "Passed in HSE06 and DD-r²SCAN, and missed in the other two. 55 of 57 were found, and missed by 0.13 eV on average (10% of the gap), and by up to 0.67. DD-r²SCAN's missed by 0.13, HISS's by 0.18 and r²SCAN's by 0.28. Differences within a host missed by 0.14 eV, which is 90% of their mean size, though those over 0.2 eV had the right sign in 93% of pairs. The only three in oxides (Ga₂O₃ and ZnO) were all about 0.4 eV too shallow (34 to 71% of their depth). HSE06's gaps of GaN and AlN are 8% too narrow, and the other hybrids' 5 to 16% too wide. Oxides' gaps may be further off.", "relaxation_energies": "Missed. 20 were too large by 0.17 eV on average (53% of the measured mean), as an offset and not a factor, and the other hybrids' were larger still. In GaN about 0.07 eV of that comes from how the measured ones are defined. Changes within a host were good to 28%, and those over 0.1 eV had the right sign in 96% of pairs. Ten phonon energies were 37% too low, largely as they leave out the ions beyond the cell.", "light": "Missed. All 16 energies were too low, by 0.45 eV on average (17%; DD-r²SCAN's missed by 12% and HISS's by 11%) and by up to 1.3 in ZnO, though changes over 0.2 eV within a host all had the right sign. Ten widths in GaN were within 11% on average, but their order was unreliable.", "cross_sections": "Missed badly. 30 of 44 got a value. The 16 that release under three times their relaxation energy were off by a median factor of 10, and by up to 10⁵. The other 14 were off by a median factor of about 6,000, and by up to 10¹⁰ or more, nearly all too low, as were all 7 at attractive centres.", "barriers": "Missed. The cross-sections' own had a value for only 11, which missed by 0.02 eV on average, or as much as their size. Of the 16 classical barriers on the curves, 8 were under 0.1 eV, and the rest were 0.12 to 2.3 eV. So a high barrier or a small cross-section here doesn't show that the real capture is slow."}, "known_error": "A random sample, of 69 levels of 25 defects, was repeated in HSE06 in a cell about twice as large, at one k-point. In gaps over 2 eV the levels moved by 0.3% of the gap on average, the relaxation energies by 1.5% of their mean and the barriers by 5% of theirs. In narrower gaps those were 1.3%, 7% and 27%, the last mostly in a few cases. Cross-sections typically moved under twofold, but at worst by over 10⁵ (in Ge). By the later, fuller set of those repeats, about one in nine distances between the minima, and one in seven Huang–Rhys factors, moved by 10% or more. Searching 26 crossings in all coordinates changed their barriers by about 20% of their mean, and lowered 5 by over 0.1 eV. In a small cell, VASP's HSE06 repeated 172 sums of the two relaxation energies to 0.3% of their mean in the wider gaps, and to 0.5% in the narrower. In one more it ended in another electronic state, and was 55% higher. A barrier that rests on an extended curve is rough. Searching 47 defects again, with three times the random moves, found a state that was over 0.1 eV lower at 5 of their 154 stable charges (3%), all in oxides.", "definitions": "Q is the mass-weighted distance along the straight line from the higher charge's minimum (x = 0) to the lower's (x = 1). A charge's relaxation energy is its energy at the other's structure above its own minimum. Its phonon energy is from the cell's curvature along Q about that minimum, and its Huang–Rhys factor counts the phonons in its relaxation. A barrier on the curves is the least classical energy at which the two states meet, with the carrier at its band's edge. Tunnelling or a crossing off the line can make a real activation energy far lower, and a repulsive centre's field adds to it. Marcus's is (released − λ)²/4λ, for the mean relaxation energy λ, where the two are within twofold. A capture is inverted if it releases more than the final charge's relaxation energy. Light's energies are vertical ones, between the level and that band's edge. They're given where they lie in the gap and both charges keep the carrier on the defect, and don't show that it glows. A width is at half height, for a Gaussian. It takes one vibration along the line for all those in the cell, and so is narrower than they would give wherever soft and stiff ones both take part. A cross-section is for direct capture by many phonons alone, into one final structure, and is the coefficient over √(3kT/m), with the density-of-states mass. It leaves out capture through excited or hydrogen-like states, other vibrations, Auger capture and light, so a real one can be far larger. The carrier is taken to be in its band, though many oxides trap holes by themselves. A host's atom between the sites, with an empty site beside it, has sometimes just swung aside by about 1 Å, with its bonds whole. A small v is a vacancy.", "notes_with_values_in_HSE06_unless_they_name_another_method": ["Some of these results are doubtful; see the notes after them."], "band_gap_eV": {"HSE06": 8.11, "DD-r²SCAN": 10.15, "HISS": 9.45, "r²SCAN": 7.15}, "level_above_valence_band_eV": {"HSE06": 3.0, "DD-r²SCAN": 4.12, "HISS": 3.64, "r²SCAN": 2.25}, "distance_between_the_minima_u½Å": {"HSE06": 2.28, "DD-r²SCAN": 3.52, "HISS": 2.5, "r²SCAN": 2.29}, "longest_move_of_an_atom_Å": {"HSE06": 0.29, "DD-r²SCAN": 0.34, "HISS": 0.32, "r²SCAN": 0.3}, "part_of_each_relaxation_energy_from_ions_beyond_the_cell_eV": 0.39, "states": [{"charge": 4, "net_spin_μB": 1, "structure_in_HSE06": "One Al lies between the sites, with 6 O at 1.80 to 2.06 Å. One Al lies between the sites, with 6 O at 1.80 to 2.07 Å. One As lies between the sites, with 2 O at 1.74 to 1.75 Å. A 6-fold site of Al is empty, 1.51 Å from the Al, 4.15 Å from the Al and 1.47 Å from the As. A 6-fold site of Al is empty, 4.16 Å from the Al, 1.50 Å from the Al and 1.25 Å from the As. A 4-fold site of O is empty, 3.18 Å from the Al, 3.18 Å from the Al and 1.15 Å from the As.", "relaxation_energy_eV": {"HSE06": 1.57, "DD-r²SCAN": 1.71, "HISS": 1.72, "r²SCAN": 1.54}, "phonon_energy_meV": {"HSE06": 43, "DD-r²SCAN": 30, "HISS": 42, "r²SCAN": 42}, "Huang_Rhys_factor": {"HSE06": 31.0, "DD-r²SCAN": 48.0, "HISS": 35.0, "r²SCAN": 31.0}}, {"charge": 3, "net_spin_μB": 0, "structure_in_HSE06": "One Al lies between the sites, with 6 O at 1.79 to 2.09 Å. One Al lies between the sites, with 5 O at 1.80 to 2.32 Å and 1 As at 2.34 Å. One As lies between the sites, with 2 O at 1.79 Å. A 6-fold site of Al is empty, 1.50 Å from the Al, 3.87 Å from the Al and 1.58 Å from the As. A 6-fold site of Al is empty, 4.15 Å from the Al, 1.22 Å from the Al and 1.16 Å from the As. A 4-fold site of O is empty, 3.18 Å from the Al, 2.90 Å from the Al and 1.14 Å from the As.", "relaxation_energy_eV": {"HSE06": 1.61, "DD-r²SCAN": 1.7, "HISS": 1.74, "r²SCAN": 1.59}, "phonon_energy_meV": {"HSE06": 52, "DD-r²SCAN": 48, "HISS": 52, "r²SCAN": 52}, "Huang_Rhys_factor": {"HSE06": 27.0, "DD-r²SCAN": 31.0, "HISS": 29.0, "r²SCAN": 27.0}}], "electron_capture": {"reaction": "As_O(+4) + e⁻ → As_O(+3)", "centre": "attractive", "energy_released_eV": {"HSE06": 5.11, "DD-r²SCAN": 6.03, "HISS": 5.8, "r²SCAN": 4.9}, "barrier_on_the_curves_eV": {"HSE06": "over 2.5", "DD-r²SCAN": "not found, as the level stops moving", "HISS": "over 2.5", "r²SCAN": "over 2.5"}, "Marcus's_barrier_eV": {"HSE06": 1.95, "DD-r²SCAN": "over 2.5", "HISS": 2.41, "r²SCAN": 1.78}, "emitted_light_eV": {"HSE06": 3.5, "DD-r²SCAN": 4.33, "HISS": 4.07, "r²SCAN": 3.31}, "its_width_at_0_K_eV": {"HSE06": 0.68, "DD-r²SCAN": 0.54, "HISS": 0.68, "r²SCAN": 0.68}, "absorbed_light_that_frees_the_carrier_eV": {"HSE06": 6.68, "DD-r²SCAN": 7.75, "HISS": 7.52, "r²SCAN": 6.43}, "doubts_on_the_cross_section": "In HSE06 the capture releases over three times its relaxation energy, where one vibration gives far too little, and other routes usually take over. An attractive centre often captures much faster through its hydrogen-like states.", "direct_multiphonon_cross_section_at_300_K_cm²": {"HSE06": "under 1e-24", "HISS": "under 1e-24", "r²SCAN": "under 1e-24"}, "in_HSE06": {"coupling_eV_per_u½Å": 0.059, "coupling_taken_at": "As_O(+3)", "Sommerfeld_factor_at_300_K": 40.0}}, "hole_capture": {"reaction": "As_O(+3) + h⁺ → As_O(+4)", "centre": "repulsive", "energy_released_eV": {"HSE06": 3.0, "DD-r²SCAN": 4.12, "HISS": 3.64, "r²SCAN": 2.25}, "Marcus's_barrier_eV": {"HSE06": 0.31, "DD-r²SCAN": 0.85, "HISS": 0.53, "r²SCAN": 0.08}, "emitted_light_eV": {"HSE06": 1.43, "DD-r²SCAN": 2.4, "HISS": 1.93, "r²SCAN": 0.72}, "its_width_at_0_K_eV": {"HSE06": 0.71, "DD-r²SCAN": 0.68, "HISS": 0.73}, "absorbed_light_that_frees_the_carrier_eV": {"HSE06": 4.61, "DD-r²SCAN": 5.82, "HISS": 5.38, "r²SCAN": 3.84}, "doubts_on_the_cross_section": "A point charge overstates the repulsion of so heavy or weakly screened a carrier.", "direct_multiphonon_cross_section_at_300_K_cm²": {"HSE06": "under 1e-24", "DD-r²SCAN": "under 1e-24", "HISS": "under 1e-24", "r²SCAN": "under 1e-24"}, "in_HSE06": {"coupling_eV_per_u½Å": 0.0036, "coupling_taken_at": "As_O(+4)", "Sommerfeld_factor_at_300_K": 5e-08}}, "agreement_between_methods": {"the_level_lies": {"in the gap's lower half": "HSE06, DD-r²SCAN, HISS and r²SCAN"}, "the_lower_barrier_on_the_curves_is": {"the hole's": "HSE06, HISS and r²SCAN"}, "the_electron's_capture_is": {"inverted": "HSE06, DD-r²SCAN, HISS and r²SCAN"}, "the_hole's_capture_is": {"inverted": "HSE06, DD-r²SCAN, HISS and r²SCAN"}, "range_of_λ_among_the_hybrids_as_percent_of_its_mean": 8}, "atoms_in_HSE06": {"orbital_that_takes_the_carrier": "By Löwdin's projections at x = 0.5 and one k-point, which can make like atoms differ, it has 57% on As1 (mostly p), 6% on O1 (mostly p) and 5% on O2 (mostly p), and 0% on the half of the atoms that is furthest from the defect.", "bonds_and_near_distances_that_change_most_Å_from_+4_to_+3": ["O12–Al1 2.074 → 2.387", "O9–Al1 2.050 → 2.318", "O11–Al1 2.058 → 2.228", "O12–Al5 2.187 → 2.088", "Al3–O7 1.970 → 1.886", "O9–Al4 2.203 → 2.135"], "columns": "atom | place at x = 0, in Å from the defect's middle | move to x = 1, in Å | moments at x = 0 and 1, in μB | Bader charges likewise", "nearest_atoms": ["Al1 | 0.29 -0.01 2.81 | -0.05 -0.01 -0.28 | 0.04 0.00 | 2.57 2.54", "As1 | -0.02 0.00 0.09 | -0.03 0.02 0.11 | 0.53 0.00 | 1.13 0.46", "Al2 | 0.29 0.01 -2.85 | 0.00 -0.01 0.01 | 0.02 0.00 | 2.57 2.57", "O1 | 1.07 1.36 -0.01 | -0.03 0.06 -0.06 | 0.07 0.00 | -1.45 -1.48", "O2 | 1.09 -1.34 -0.07 | 0.00 0.01 -0.06 | 0.06 0.00 | -1.45 -1.48", "O3 | 1.98 0.10 -2.23 | 0.00 0.01 -0.02 | 0.00 0.00 | -1.72 -1.72", "O4 | 1.98 -0.09 2.19 | 0.03 -0.01 0.04 | 0.01 0.00 | -1.72 -1.72", "O5 | -0.47 -1.50 -2.23 | 0.00 -0.02 -0.03 | 0.03 0.00 | -1.72 -1.73", "O6 | -0.65 1.44 -2.25 | 0.01 0.00 -0.04 | 0.04 0.00 | -1.72 -1.73", "O7 | -0.48 1.52 2.21 | -0.01 0.10 0.07 | 0.05 0.00 | -1.71 -1.73", "O8 | -0.66 -1.47 2.23 | -0.05 -0.09 0.05 | 0.05 0.00 | -1.72 -1.73", "O9 | 0.99 -1.35 4.20 | 0.01 -0.06 0.03 | 0.00 0.00 | -1.73 -1.73", "O10 | 0.99 1.35 -4.24 | 0.01 0.01 -0.03 | 0.00 0.00 | -1.73 -1.73", "O11 | -1.23 0.07 4.20 | -0.02 0.01 -0.01 | 0.00 0.00 | -1.73 -1.73", "O12 | 1.12 1.28 4.20 | 0.06 0.05 0.05 | 0.00 0.00 | -1.73 -1.73", "Al3 | 0.26 2.81 3.49 | 0.00 0.00 0.02 | 0.00 0.00 | 2.59 2.59", "Al4 | 0.26 -2.81 5.67 | 0.01 0.01 -0.01 | 0.00 0.00 | 2.59 2.59", "Al5 | 2.75 1.37 5.66 | -0.02 0.00 -0.01 | 0.00 0.00 | 2.59 2.59"]}, "curves_in_HSE06": {"columns": "x | Q in u½Å | the cell's energy in eV above its own minimum, of As_O(+4) | of As_O(+3). Brackets mark a point that the curve leaves out, as one charge's electrons are changing their state there or before it, and a dash one that wasn't obtained.", "points": ["-1.34 | -3.07 | 2.643 | 5.770", "-1.03 | -2.36 | 1.438 | 4.277", "-0.71 | -1.62 | 0.627 | 3.073", "-0.35 | -0.81 | 0.147 | 2.040", "0.00 | 0.00 | 0.000 | 1.214", "0.25 | 0.57 | 0.070 | 0.736", "0.50 | 1.14 | 0.281 | 0.355", "0.75 | 1.71 | 0.643 | 0.097", "1.00 | 2.28 | 1.176 | 0.000", "1.31 | 2.99 | 2.114 | 0.180", "1.55 | 3.54 | 3.129 | 0.634", "1.79 | 4.09 | 4.426 | 1.435", "2.03 | 4.63 | 6.039 | 2.641"]}, "host_crystal": {"primitive_cell_Å": ["-4.7596 0.0000 0.0000", "2.3798 -4.1219 0.0000", "-2.3798 1.3740 4.3321"], "supercell_matrix": [[-2, -3, -1], [0, 2, -1], [3, 0, -1]], "nearest_image_Å": 12.7, "means_over_directions_in_r²SCAN": {"optical_permittivity": 3.1, "static_permittivity": 10.1, "mean_longitudinal_optical_phonon_meV": 108}, "masses_of_one_band_and_valley_in_HSE06": {"electron": {"density_of_states": 0.38, "harmonic_mean": 0.38}, "hole": {"density_of_states": 2.1, "harmonic_mean": 0.9}}}, "notes_on_the_results": {"notes_with_values_in_HSE06_unless_they_name_another_method": ["In As_O(+4), As has left its site.", "In As_O(+3), As has left its site.", "In HSE06, DD-r²SCAN, HISS and r²SCAN the charge correction of As_O(+4) is large or fits poorly, so the level is less sure.", "In DD-r²SCAN the level stops moving along the line before it reaches the conduction band. An excited state, which an extended curve may follow, or other motions could still take it there, so this doesn't show that electrons are captured slowly."]}, "run_times": ["HSE06 relaxation and search for lower electronic states in our DFT code, 3 runs (190 atoms): 18 to 24 s each on one H100.", "HSE06 in our DFT code: both charges' relaxations, the points of both curves, and the searches for lower electronic states (190 atoms): 148 s on one H100.", "HSE06 relaxation of the perfect supercell, and band edges in the primitive cell, in our DFT code (190 atoms): 22 s on one H200.", "HSE06 electron–phonon couplings with the band edges in our DFT code (190 atoms): 104 s on one H100.", "DD-r²SCAN in our DFT code: both charges' relaxations, the points of both curves, and the searches for lower electronic states (190 atoms): 196 s on one H100.", "DD-r²SCAN relaxation of the perfect supercell, and band edges in the primitive cell, in our DFT code (190 atoms): 14 s on one H200.", "HISS in our DFT code: both charges' relaxations, the points of both curves, and the searches for lower electronic states (190 atoms): 212 s on one H100.", "HISS relaxation of the perfect supercell, and band edges in the primitive cell, in our DFT code (190 atoms): 28 s on one H200.", "r²SCAN in our DFT code: both charges' relaxations, the points of both curves, and the searches for lower electronic states (190 atoms): 603 s on 32 vCPUs (AMD EPYC 9755).", "r²SCAN relaxation of the perfect supercell, and band edges in the primitive cell, in our DFT code (190 atoms): 12 s on 32 vCPUs (AMD EPYC)."]}